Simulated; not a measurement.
{"formula": "Cu(BF4)2", "space_group": "C2/m", "property": "band gap and magnetic moments under pressure", "method": {"name": "r²SCAN+rVV10, from cells of slightly less and more volume with the shape and atoms relaxed, at 0 K", "program": "dft", "known_error": "In our tests of r²SCAN on nine mostly stiff crystals without moments, the gap's dE/d ln V was on average 1.0 eV from the measured one and its dE/dP 7 meV per GPa, though a soft crystal's error per GPa can be many times that, and those tests say nothing of a magnet's slopes."}, "notes": ["Its molecules, chains or layers are only weakly bound to one another, so the modulus, and any slope per GPa, is rough.", "The remaining notes are on the crystal's structure and ground state.", "Without a U, the gap in r²SCAN+rVV10 of a compound with moments on an open d shell can be several times too narrow.", "r²SCAN+rVV10 can choose the wrong magnetic order, or give one to a crystal that really has none."], "caution": "Some of these results are doubtful; see the notes after them.", "structure": {"cell": {"a": 9.03, "b": 5.743, "c": 4.866, "beta": 96.7}, "sites": [["Cu", "2a", 0, 0, 0], ["B", "4i", 0.2006, 0, 0.6739], ["F", "4i", 0.1612, 0, 0.3915], ["F", "4i", 0.3481, 0, 0.7485], ["F", "8j", 0.1262, 0.1934, 0.7966]], "relaxed_in": "r²SCAN+rVV10", "starting_structure": "a calculated one from the Alexandria database"}, "values": {"gap_slope_with_pressure_meV_per_GPa": 0.9, "gap_slope_with_log_volume_eV": -0.01, "least_direct_gap_slope_with_log_volume_eV": 0.04, "log_moment_slope_with_log_volume": 0.01, "hydrostatic_bulk_modulus_GPa": 14.1}, "ground_state": {"method": "r²SCAN+rVV10", "program": "dft", "energy_above_hull_meV_per_atom": 42, "band_gap_eV": 1.43, "magnetic_order": "ferromagnetic", "kind_of_order_is_decided_in_this_method": false}, "notes_on_the_results": {"notes": ["With 2% less and more volume (steps of 0.02 in ln V), and the shape and atoms relaxed, in the same magnetic order, the pressure changes by +0.31 and −0.26 GPa, which is a bulk modulus of 14.1 GPa. Each 1% of volume changes a by 0.37%, b by 0.74% and c by −0.14%, and the angles too.", "The r²SCAN+rVV10 gap changes by +1 meV when squeezed and by 0 meV when stretched, so dE/d ln V is −0.01 eV and dE/dP is 0.9 meV per GPa.", "The least direct gap changes by 0 meV when squeezed and by +1 meV when stretched, so its dE/d ln V is 0.04 eV and its dE/dP is −2.6 meV per GPa.", "The integral of the spin density's size, which is 0.10 μB per atom, changes by −0.02% when squeezed and by +0.03% when stretched, so d ln m/d ln V is 0.01. The net moment doesn't change.", "A slope of under 1 eV in the volume is within the method's error, so even its sign is unsure.", "The remaining notes are on the crystal's structure and ground state.", "The crystal's relaxation moved far from the starting structure.", "The magnetic order is undecided, since the lowest states are too close to rank with confidence."]}, "run_times": {"this_property": ["r²SCAN+rVV10 relaxation in a fixed cell, 9 runs (11 atoms, 336 k-points, spin-polarised): from 12 s (1 step) to 23 s (5 steps) on 16 vCPUs (AMD EPYC), summing to 2.5 min.", "r²SCAN+rVV10 single point with band energies, 3 runs (11 atoms, 336 k-points, spin-polarised): from 9 s (bands at 80 k-points) to 13 s (bands at 79 k-points) on 16 vCPUs (AMD EPYC), summing to 33 s.", "Together these used 49 vCPU-minutes."]}}